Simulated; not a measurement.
{"fragment": "Al(CH3CH(CH2)CH3)2", "formula": "AlC8H18", "abbreviations": {"CH3CH(CH2)CH3": "isobutyl, C4H9"}, "face": "RuAl(100)", "about": "Part of a network of reactions for the thermal atomic layer deposition of RuAl on itself. The slab was cut from the crystal at rev-vdW-DF2's lattice (a = 2.993 Å), and is 8.8 Å thick, with its lowest 57% of atoms held and Al outermost. In rev-vdW-DF2 it had the lowest surface energy of 8 endings of 5 low-index faces that aren't polar, each in its smallest cell, at chemical potentials midway between those of the film's equilibria with its two neighbouring solids. In rev-vdW-DF2's tests of this slab with Cl, CO and an adatom, a finer k-mesh than the energies' moved an energy of adsorption by up to 0.02 eV (0.9%), a wider cell (where the site was the same) by 0.02 eV (0.9%), and more held layers by 0.02 eV (1.2%), where the percentages are of those energies' mean size.", "method": "Plane-wave PAW DFT. rev-vdW-DF2 made the structures and vibrations, from starts that learned potentials proposed, and r²SCAN+rVV10, optB88-vdW and RPBE are single points on those structures. optB88-vdW is close kin to rev-vdW-DF2, so their agreement shows little, and RPBE has no dispersion, so it binds large fragments too weakly. A star marks what is adsorbed. Each fragment is alone in its cell on a clean face, where a film that grows is crowded and rough. Energies are electronic, with no zero-point energy unless they say so. The slab is Al48Ru36, with its lowest 48 atoms held, in a cell of 1.07 nm² by 27.5 Å, with a dipole correction. Its k-mesh is 2×2 shifted for structures and 3×3 for energies, which are extrapolated from a Gaussian smearing of 0.2 eV. Each energy had a search for lower electronic states. rev-vdW-DF2's also tested for a magnet, and the other methods have spin only where it found one. Free molecules and solids were relaxed in rev-vdW-DF2 too, in cells and meshes of their own, and each method has one cutoff for them and the slab. Atoms count as bonded within 1.22 times the sum of their covalent radii plus 0.1 Å, and hollows of different stacking aren't told apart. Wavenumbers are with the slab held still, so by the reduced mass the stretch of a bond to one of its atoms is too low, by up to about half where that atom is much the lighter.", "search": "The learned potential PET-MAD relaxed 112 starts, which were made by docking it at random sites. It then tried 96 changes to the lowest. Another learned potential relaxed 144 more starts. DFT relaxed 5 of the proposed structures.", "known_errors": ["Against 9 binding energies of H, O and small molecules on Ru, Rh and Ir, derived from measurements, the mean absolute error was 0.33 eV (29% of the mean size) in rev-vdW-DF2, 0.49 (43%) in r²SCAN+rVV10, 0.33 (29%) in optB88-vdW and 0.29 (25%) in RPBE. In rev-vdW-DF2, all of them were too strong. RPBE's error is mostly that of NH₃ and two alkanes, which it binds too weakly or not at all. In rev-vdW-DF2, 7 differences between them of over 0.2 eV (0.61 on average) were 25% off, and 100% had the right sign. So rev-vdW-DF2 missed our pass mark (0.2 eV and 25%, with differences under 50% off and 85% right in sign). Trends between faces are barely tested. No measured case had a halogen, a precursor or a large ligand, or was on Mo or a compound.", "In all 26 whole reactions that were checked against tabulated enthalpies (of metal halides, carbonyls and RuO₄), all four methods put the way from the gaseous precursor to the film too far uphill, by a mean 1.6 to 1.9 eV a molecule (47% to 57% of the mean size). Their spread doesn't show this error, and how it's shared among the steps is unknown.", "A random 75 early fragments were searched again, about three times as hard and from another seed. In rev-vdW-DF2 that found a state over 0.1 eV lower (3% of a mean formation energy) in 6 of them, by at most 0.8 eV. The larger ones among them had had about 50 to 65 starts on PET-MAD, where later ones have 112."], "formation_energy_eV": {"reaction": "Al(solid) + 8 CH4(g) → Al(CH3CH(CH2)CH3)2* + 7 H2(g)", "rev-vdW-DF2": 4.38, "r²SCAN+rVV10": 4.99, "optB88-vdW": 4.13, "RPBE": 6.76, "range": "2.63 eV, 52% of their mean size (0.86 eV without RPBE)", "signs": "agree"}, "in_rev-vdW-DF2": {"bonded": "Al to 4 Al and 1 Ru; C to 1 Al", "bonds_to_the_slab_Å": {"Al1–Ru(s)": [2.49], "Al1–Al(s)": [2.58, 2.83, 2.87, 3.05], "C15–Al(s)": [2.37]}, "own_bonds_Å": {"Al1–C2": 2.0, "C2–C5": 1.53, "C5–C7": 1.53, "C5–C11": 1.53, "Al1–C15": 2.13, "C15–C18": 1.54, "C18–C20": 1.53, "C18–C24": 1.53}, "bader_charge_e": 0.21, "bader_charges_e": {"Al1": 1.89, "C2": -0.65, "C5": 0.08, "C7": 0.02, "C11": 0.02, "C15": -0.81, "C18": 0.08, "C20": 0.02, "C24": 0.01}, "work_function_eV": {"clean": 3.36, "with_it": 3.16}, "d_band_centre_of_the_bonded_atoms_when_clean_eV": -1.24, "largest_move_of_a_slab_atom_Å": 0.51, "wavenumbers_cm-1": "38 42 49 60 64 74 96 107 131 159 195 213 220 232 248 269 280 300 355 368 376 397 428 519 542 592 644 796 808 885 887 920 933 937 939 972 993 1039 1047 1131 1145 1156 1161 1172 1180 1264 1272 1287 1294 1342 1343 1357 1361 1366 1384 1419 1425 1431 1435 1443 1443 1447 1447 2665 2777 2848 2868 2877 2900 2913 2923 2924 2935 2966 2971 2984 2984 2988 2991 2994 2995", "poses_and_their_eV_above_it_on_the_structures_mesh": [["Al to 4 Al and 1 Ru; C to 1 Al", 0.0], ["Al to 4 Al and 1 Ru; C to 1 Al", 0.03]], "structure_Å": "Al1 0.00 0.00 1.73; C2 -1.09 -0.54 3.32; H3 -0.95 -1.64 3.38; H4 -0.65 -0.14 4.25; C5 -2.59 -0.22 3.28; H6 -2.97 -0.41 2.24; C7 -3.42 -1.12 4.19; H8 -3.11 -0.99 5.24; H9 -3.28 -2.18 3.93; H10 -4.50 -0.89 4.12; C11 -2.85 1.26 3.57; H12 -2.29 1.91 2.88; H13 -2.53 1.51 4.60; H14 -3.92 1.51 3.48; C15 1.96 0.33 2.52; H16 1.69 -0.39 3.33; H17 2.90 -0.13 2.15; C18 2.32 1.68 3.16; H19 2.65 2.35 2.34; C20 3.49 1.54 4.14; H21 4.37 1.10 3.63; H22 3.22 0.89 4.98; H23 3.80 2.52 4.54; C24 1.12 2.37 3.83; H25 0.30 2.52 3.11; H26 0.74 1.77 4.67; H27 1.41 3.36 4.22; Ru(s) -0.24 -0.07 -0.75; Al(s) -2.48 -0.53 0.04; Al(s) 0.19 -2.32 0.05; Al(s) -0.70 2.17 0.06; Al(s) 2.02 0.38 0.16"}, "run_times": ["a search for a fragment's poses with the learned potential PET-MAD (111 atoms): 1,048 s on 16 vCPUs (AMD EPYC).", "relaxations with a learned potential, and not DFT (111 atoms): 18 s on one shared H100.", "rev-vdW-DF2 relaxation of a slab, 6 runs (84 to 111 atoms): 28 to 429 s each on 16 vCPUs (AMD EPYC).", "rev-vdW-DF2 single point on a slab, with a search for lower electronic states, 3 runs (84 to 111 atoms): 16 to 325 s each on 16 vCPUs (AMD EPYC).", "r²SCAN+rVV10 single point on a slab, with a search for lower electronic states, 2 runs (84 to 111 atoms): 105 to 154 s each on 16 vCPUs (AMD EPYC).", "optB88-vdW single point on a slab, with a search for lower electronic states, 2 runs (84 to 111 atoms): 30 to 70 s each on 16 vCPUs (AMD EPYC).", "RPBE single point on a slab, with a search for lower electronic states, 2 runs (84 to 111 atoms): 25 to 55 s each on 16 vCPUs (AMD EPYC).", "rev-vdW-DF2 force constants of an adsorbate by finite differences in the DFT code, 5 runs (111 atoms): 578 to 909 s each on 16 vCPUs (AMD EPYC)."]}